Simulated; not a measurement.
{"formula": "Sc3Ga2Al", "space_group": "P4/mmm", "property": "optical response and colour of a metal", "method": {"name": "r²SCAN", "program": "dft", "known_error": "In our tests on 21 metals, its reflectance near 633 nm missed the measured one by 4 percentage points in the median, but by 19 to 28 in copper, TiN and AuAl₂, and in an earlier test by 38 in VN."}, "notes": ["The spectrum is that of independent particles, without local fields or spin–orbit coupling. The free electrons' damping isn't calculated, but taken as 0.1 eV. The transitions between bands are smeared by 0.1 eV, and their lifetimes, which would smooth peaks and dips, are left out.", "A reflectance is a flat surface's at normal incidence, and the colour is that of its mirror reflection in daylight. They and ε are means over polarisations. The film is free-standing and has that mean ε, and the sunlight is AM1.5G. The sphere is far smaller than the wavelength, and a value for a range is a mean over photon energy.", "The lowest plasmon is taken as the first energy at which ε₁ rises through zero with an ε₂ under 2, or under 5 if that zero is sharp. The strongest peak of energy loss can lie far higher. Over 8 eV ε₁ often grazes zero, so the plasmon can be many eV wide, and another zero could have counted. Its energy hasn't been tested against measurement."], "structure": {"cell": {"a": 3.343, "c": 10.093}, "sites": [["Sc", "1a", 0, 0, 0], ["Sc", "2g", 0, 0, 0.3295], ["Ga", "2h", 0.5, 0.5, 0.166], ["Al", "1d", 0.5, 0.5, 0.5]], "relaxed_in": "r²SCAN", "starting_structure": "a calculated one from the Alexandria database"}, "values": {"unscreened_plasma_energy_of_free_electrons_eV": 3.6, "least_unscreened_plasma_energy_over_polarisations_eV": 3.31, "polarisation_of_plasmon_and_onset": "across c", "lowest_plasmon_eV": 14.43, "interband_onset_eV": null, "reflectance_percent": {"450 nm": 57, "550 nm": 59, "633 nm": 60, "650 nm": 60}, "permittivity_at_633_nm": {"ε1": -1.7, "ε2": 28}, "interband_ε2": {"0.5 eV": 12, "0.75 eV": 18, "1 eV": 23, "1.25 eV": 35, "1.5 eV": 40, "2 eV": 27, "3 eV": 15, "5 eV": 7.9}, "plasmonic_quality_−ε1/ε2_at_633_nm": 0.06, "colour_CIELAB": {"L*": 81, "a*": 0, "b*": 2, "C*": 2}, "sunlight_absorbed_by_an_opaque_piece_percent": 42, "daylight_through_a_10_nm_film_percent": 18, "width_of_hyperbolic_range_eV": 0.0, "absorption_of_a_small_sphere_in_water_um2_per_um3": {"400 to 700 nm": 13, "700 to 1350 nm": 3.1}, "mean_interband_ε2_from_800_to_2500_nm": 26}, "ground_state": {"method": "r²SCAN", "program": "dft", "energy_above_hull_meV_per_atom": 55, "magnetic_order": "none"}, "notes_on_the_results": {"notes": ["The free electrons' plasma energy is 3.60 eV (3.7 across c and 3.3 along c). The plasmon is given for light polarised across c, where the crystal conducts best. That polarisation's ε₁ first rises through zero at 0.61 eV, but with an ε₂ of 19 that is too damped to count as a plasmon. The lowest zero that is sharp, or has little loss, is the plasmon at 14.43 eV.", "Up to 8 eV, the mean ε₂ of the transitions between bands has local peaks of 42 at 1.4 eV and 11 at 6.1 eV. For light polarised across c, the ε₂ of the transitions between bands is already over 1 at 0.3 eV, the lowest energy that is looked at, so no onset is given. A clear window, in which it stays under 1 just above the plasmon, is looked for only where the plasmon lies under 5 eV.", "The absorption of a small sphere of it in water has no strong, clear peak between 0.5 and 5 eV, but rises to 61 μm² per μm³ by 5 eV. The sphere's plasmon needs ε₁ near −3.5 and a small ε₂.", "From 5.32 eV to 5.53 eV, ε₁ is negative for one polarisation and positive for another, and that is the widest of several such stretches. But to count as hyperbolic it has to be larger in size than ε₂ in both, and no such range is 0.05 eV wide. Within that stretch it comes nearest at 5.44 eV, where ε is −0.83 + 7.8i across c and 0.53 + 8.3i along c."]}, "run_times": {"this_property": ["r²SCAN single point with independent-particle optics (6 atoms, 486 k-points, 82 bands, k·p interpolation between the k-points): 44 s on 4 vCPUs (AMD EPYC)."]}}